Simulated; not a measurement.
{"formula": "Mg3Cr4(PO4)6", "space_group": "P-1", "property": "refractive index and optical absorption", "method": {"name": "r²SCAN+U by independent particles, moved to HSE06's gap, without excitons, local fields, phonons or spin–orbit coupling", "program": "dft", "known_error": "We have no test on magnets, and in our tests on 54 other crystals with direct gaps over 1.2 eV, it missed the refractive index measured below the gap by 3% on average."}, "notes": ["In a magnet one shift for all transitions is crude, and those within an ion's own shell, which colour many such crystals, are missing.", "The onsets share the error of HSE06's gap. In our tests on 44 magnetic insulators of 3d metals, HSE06 missed the measured gap, mostly an edge of absorption, by 0.7 eV on average, and was usually too wide.", "The remaining notes are on the crystal's structure and ground state.", "In our tests on oxides, the gap in r²SCAN with a U missed measured ones by 0.5 eV on average, and was about as often too wide as too narrow.", "r²SCAN+U can choose the wrong magnetic order, or give one to a crystal that really has none."], "structure": {"cell": {"a": 6.281, "b": 7.864, "c": 9.25, "alpha": 105.18, "beta": 108.15, "gamma": 101.58}, "sites": [["Mg", "1a", 0, 0, 0], ["Mg", "2i", 0.2839, 0.8098, 0.2904], ["Cr", "2i", 0.0508, 0.716, 0.5232], ["Cr", "2i", 0.3821, 0.4593, 0.1101], ["P", "2i", 0.0939, 0.5963, 0.8338], ["P", "2i", 0.2252, 0.1471, 0.7668], ["P", "2i", 0.3914, 0.234, 0.3669], ["O", "2i", 0.0119, 0.1876, 0.6577], ["O", "2i", 0.0708, 0.5484, 0.6543], ["O", "2i", 0.1159, 0.7914, 0.9171], ["O", "2i", 0.1205, 0.536, 0.1599], ["O", "2i", 0.2082, 0.9465, 0.7027], ["O", "2i", 0.2231, 0.1994, 0.9408], ["O", "2i", 0.2458, 0.2863, 0.4648], ["O", "2i", 0.2677, 0.0383, 0.2371], ["O", "2i", 0.3154, 0.5426, 0.9186], ["O", "2i", 0.3728, 0.7633, 0.5066], ["O", "2i", 0.4493, 0.3714, 0.2856], ["O", "2i", 0.4568, 0.2657, 0.7694]], "relaxed_in": "r²SCAN+U (U = 1 eV on Cr)", "starting_structure": "a calculated one from the Open Quantum Materials Database"}, "values": {"refractive_index_at_long_wavelengths": 1.75, "electronic_permittivity": 3.06, "refractive_index_at_589_nm": 1.77, "refractive_index_at_589_nm_by_polarisation": {"at 49° from a": 1.75, "at 14° from b": 1.78, "at 30° from c": 1.79}, "birefringence_at_long_wavelengths": 0.037, "birefringence_at_589_nm": 0.039, "abbe_number": 45, "onset_of_direct_absorption_at_1_per_μm_eV": 4.67, "onset_above_band_gap_eV": 0.3, "onset_of_direct_absorption_at_10_per_μm_eV": 5.53, "direct_absorption_at_589_nm_per_μm": 0, "efficiency_of_an_ideal_solar_cell_0.5_μm_thick_by_direct_absorption_percent": 0.0}, "ground_state": {"method": "r²SCAN+U", "program": "dft", "energy_above_hull_meV_per_atom": 0, "magnetic_order": "antiferromagnetic"}, "notes_on_the_results": {"notes": ["Every transition is moved up by 1.56 eV, which makes the least direct gap 4.36 eV, as in HSE06. That is also its band gap.", "The transition across r²SCAN+U's least direct gap is forbidden or nearly so: its Kane energy 2|p|²/m is under 0.01 eV. The first transition at that point whose mean Kane energy is 1 eV or more lies 2.66 eV higher.", "Direct absorption that is under 1 per μm, but can still matter in a thick piece, begins at the least direct gap of 4.36 eV.", "Some polarisation reaches 1 per μm at 4.63 eV, and at 4.82 eV all of them do, a spread of 0.19 eV. The first polarisation lies at 35° from b and the last at 34° from c, 75° apart.", "Up to 11 eV, the mean ε₂, smoothed, has a peak of 2.1 at 7.2 eV."]}, "run_times": {"this_property": ["HSE06 single point with band energies (74 atoms, 6 k-points, bands at 6 k-points, spin-polarised): 2.4 min on 32 vCPUs (AMD EPYC).", "r²SCAN+U single point with independent-particle optics (74 atoms, 48 k-points, 227 empty bands, spin-polarised): 2.1 h on 32 vCPUs (AMD EPYC).", "r²SCAN+U single point with independent-particle optics (74 atoms, 48 k-points, 1 k-point for the optics, 146 empty bands, spin-polarised): 3.9 min on 16 vCPUs (AMD EPYC).", "Together these used 69 vCPU-hours."]}}